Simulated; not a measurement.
{"formula": "Ba2CaAl2P4", "space_group": "C2/m", "property": "point defect", "of": {"defect": "Dy on Ca's site"}, "method": {"name": "HSE06 supercell at one k-point, with the atoms held where r²SCAN+rVV10 left them after a search in PBEsol, and corrected for its size, with the 4f electrons of Dy held in the core, as many as Dy³⁺ has", "program": "VASP 6.6.1, with our DFT code for the band gap and the permittivities, and pydefect 0.10.1 for the correction", "known_error": "This sort of defect wasn't checked systematically, but donors' levels deeper than 0.1 eV were 0.3 eV from measured ones on average, and anion vacancies' 0.5 eV; any level at which the 4f shell of Dy gains or loses an electron is missing, and so is any charge that needs one."}, "notes": ["Charges from +1 to −1 were calculated, in a supercell of 54 atoms whose images lie 10.7 Å apart. There, at one mean-value k-point, away from Γ, VASP relaxed ten defect structures with PBEsol, and then, with r²SCAN+rVV10, the best at each charge that the defect held. A relaxation stops, often at its first step in the second functional, once it is predicted to gain under 4 meV more in the first or 8 meV in the second, and that gain is counted. One that runs out of steps may have up to 50 meV left. The size correction (after Kumagai and Oba) uses a static permittivity of 14.5 to 17.1 by axis.", "Only the nearest neighbours are listed, so longer bonds may be left out.", "A shallow level's depth isn't the hybrid's own, since the model takes its mass and permittivity from the study in r²SCAN."], "caution": "Some of these results are doubtful; see the notes after them.", "values": {"host_band_gap_eV": 1.01, "stable_charges": [1, 0], "transition_levels": [{"charges": "+1/0", "above_valence_band_eV": 1.0, "below_conduction_band_eV": 0.02, "kind": "shallow donor"}]}, "structure": {"cell": {"a": 15.568, "b": 4.015, "c": 7.581, "beta": 109.69}, "sites": [["Ba", "4i", 0.1233, 0, 0.5421], ["Ca", "2a", 0, 0, 0], ["Al", "4i", 0.329, 0, 0.0229], ["P", "4i", 0.2109, 0, 0.1747], ["P", "4i", 0.4723, 0, 0.2469]], "relaxed_in": "r²SCAN+rVV10", "starting_structure": "a calculated one from the Alexandria database"}, "ground_state": {"method": "r²SCAN+rVV10", "program": "our DFT code", "energy_above_hull_meV_per_atom": 6, "magnetic_order": "none"}, "notes_on_the_results": {"notes": ["VASP then ran HSE06 on two of the defect's structures and on the perfect cell, with the atoms held. Those are the states that were stable in r²SCAN or might become so, and the hybrid hasn't tested any other charge. The valence-band top is the perfect cell's highest level, moved by r²SCAN's step from its k-point to the true top, and the gap of 1.0 eV is HSE06's by our DFT code.", "As the Fermi level rises through the gap, the defect's charge goes from +1 to 0. (+1/0) is shallow: no deeper state of its electron was found, and a hydrogen-like model with a calculated band mass of 0.34 free-electron masses binds it by roughly 0.018 eV. No negative state was found to be stable in the gap.", "Counting from the valence-band top, the study from r²SCAN+rVV10's energies, in the same gap, has (+1/0) shallow, about 0.018 eV from the conduction-band bottom by a hydrogen-like model.", "At a charge of +1, it has 6 P at 2.81 to 3.02 Å and 4 Al at 3.39 Å, where Ca had 6 P at 2.87 to 3.10 Å and 4 Al at 3.38 Å.", "The 4f electrons of Dy are held in the core, so any band edge, level or trapping that they would bring is left out. At a charge of −1 the extra electrons spread widely from each of the search's usual starting structures that settled in PBEsol, whose conduction band lies too low. So four distorted starting structures were relaxed again at a k-point where that band lies 0.05 eV higher. None gave a settled structure with those electrons localised in the gap. A DX centre isn't ruled out.", "The remaining notes are on the crystal's structure and ground state.", "At its size, the gap in r²SCAN+rVV10 is typically 20 to 40% too narrow, by our tests, and can be under half the real one."]}, "run_times": {"this_property": ["Our DFT code, r²SCAN single point, 2 runs (9 atoms): 9 s (48 k-points) and 17 s (200 k-points) on 4 vCPUs (AMD EPYC).", "Our DFT code, r²SCAN single point with band energies (9 atoms, 108 k-points, bands at 179 k-points): 9 s on 16 vCPUs (AMD EPYC).", "Our DFT code, r²SCAN single point with band energies, 2 runs (9 atoms, 108 k-points): 12 s (bands at 37 k-points) and 20 s (bands at 32 k-points) on 4 vCPUs (AMD EPYC).", "Our DFT code, HSE06 single point with band energies (9 atoms, 80 k-points, bands at 3 k-points): 2.0 min on 16 vCPUs (AMD EPYC).", "Our DFT code, r²SCAN single point with band energies (9 atoms, 96 k-points, bands at 4 k-points): 12 s on 4 vCPUs (AMD EPYC).", "Our DFT code, r²SCAN DFPT Γ-point phonons, permittivity and Born charges with their ground state (9 atoms, 200 k-points, 945-point k-mesh for the density and further k-points of its own for the field's response): 1.7 min on 16 vCPUs (AMD EPYC).", "pydefect, finite-size charge corrections, 10 runs: 2 s each on 4 vCPUs (Intel Xeon), summing to 20 s.", "Its runs, timed or not, include those on the perfect crystal, and the semilocal search for the defect's structures."]}}